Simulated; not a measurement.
{"formula": "BaCuAuP", "space_group": "P4/nmm", "property": "Bader charges", "method": {"name": "r²SCAN, with Bader's analysis of the density", "program": "our DFT code", "known_error": "In our tests on over 100 crystals, our DFT code's and VASP's mean charges of an element differed by 0.01 e in the median, and by about 0.3 e at most, in perchlorates, where our DFT code's match a calculation with all the electrons."}, "notes": ["A Bader charge is not an oxidation state: in a salt it's usually smaller, and in an alloy it also counts how the atoms share the space.", "Our own script averages the atoms' charges, and gives any maximum of the density on a bond between two like atoms of a non-metal or metalloid to those atoms.", "Electrons between the atoms, as in an electride, count as an atom's unless the density has a maximum there.", "The values leave out spin–orbit coupling."], "structure": {"origin_choice": 2, "cell": {"a": 3.961, "c": 11.404}, "sites": [["Ba", "2c", 0.25, 0.25, 0.2521], ["Cu", "2a", 0.75, 0.25, 0], ["Au", "2b", 0.75, 0.25, 0.5], ["P", "2c", 0.25, 0.25, 0.8863]], "relaxed_in": "r²SCAN", "starting_structure": "a calculated one from the Alexandria database"}, "values": {"mean_charges_e": {"Ba": 1.3, "Cu": 0.25, "Au": -0.43, "P": -1.11}, "mean_basin_volumes_Å3": {"Ba": 25.9, "Cu": 12.6, "Au": 26.9, "P": 24.1}}, "ground_state": {"method": "r²SCAN", "program": "our DFT code", "energy_above_hull_meV_per_atom": 96, "magnetic_order": "none"}, "run_times": {"this_property": ["Our DFT code, r²SCAN single point with Bader charges (8 atoms, 486 k-points): 29 s on 4 vCPUs (Intel Xeon)."]}}